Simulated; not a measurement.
{"formula": "K2ZnSb(SH)S3", "space_group": "P-1", "property": "infrared spectrum", "method": {"name": "r²SCAN, from the harmonic vibrations at Γ and the Born charges", "program": "dft", "known_error": "In our tests of r²SCAN on 200 measured infrared and Raman lines of 41 crystals, half of the frequencies were within 1.6% and nine in ten within 7%, soft ones worst, but no intensity was compared with a measurement."}, "notes": ["By symmetry, the optical modes are 27Ag, seen in Raman spectra alone; and 24Au, seen in infrared spectra alone.", "Only a few kinds of bond are examined in naming a mode's motion, so it may also stretch others.", "The lines are at their harmonic, transverse frequencies. Stability away from Γ wasn't calculated. Intensities are areas, averaged over directions and for a mole of the formula as it's written. A relative one has the largest as 100, and is null where symmetry forbids the line. Only the main shares of the kinetic energy are given.", "Harmonic stretches of bonds to H lie several per cent above the real ones.", "The values leave out spin–orbit coupling.", "The remaining notes are on the crystal's structure and ground state.", "The gap in r²SCAN is typically 20 to 30% too narrow, by our tests."], "structure": {"cell": {"a": 7.101, "b": 7.383, "c": 8.703, "alpha": 78.2, "beta": 89.04, "gamma": 86.51}, "sites": [["K", "2i", 0.205, 0.154, 0.0563], ["K", "2i", 0.268, 0.8866, 0.5828], ["Zn", "2i", 0.2617, 0.6241, 0.2147], ["Sb", "2i", 0.2523, 0.395, 0.6188], ["H", "2i", 0.4009, 0.6319, 0.9069], ["S", "2i", 0.0062, 0.8049, 0.2948], ["S", "2i", 0.2192, 0.6129, 0.9501], ["S", "2i", 0.3041, 0.3216, 0.3589], ["S", "2i", 0.4956, 0.1804, 0.7573]], "relaxed_in": "r²SCAN", "starting_structure": "a calculated one from the Open Quantum Materials Database"}, "values": {"infrared_active_lines": 24, "strongest_line_cm-1": 305, "its_intensity_km_per_mol": 412, "total_intensity_km_per_mol": 1862, "highest_polar_longitudinal_frequency_cm-1": 2651, "lines": [{"frequency_cm-1": 48, "symmetry": "Ag", "relative_intensity": null, "raman_active": true, "kinetic_energy": "S 32%, Sb 30%, Zn 25%"}, {"frequency_cm-1": 56, "symmetry": "Ag", "relative_intensity": null, "raman_active": true, "kinetic_energy": "Sb 50%, S 36%"}, {"frequency_cm-1": 61, "symmetry": "Ag", "relative_intensity": null, "raman_active": true, "kinetic_energy": "S 37%, Sb 26%, Zn 25%"}, {"frequency_cm-1": 66, "symmetry": "Au", "relative_intensity": 5, "raman_active": false, "kinetic_energy": "K 68%, S 21%"}, {"frequency_cm-1": 67, "symmetry": "Ag", "relative_intensity": null, "raman_active": true, "kinetic_energy": "S 47%, Sb 33%"}, {"frequency_cm-1": 72, "symmetry": "Au", "relative_intensity": 3, "raman_active": false, "kinetic_energy": "K 82%"}, {"frequency_cm-1": 77, "symmetry": "Ag", "relative_intensity": null, "raman_active": true, "kinetic_energy": "K 61%, S 20%"}, {"frequency_cm-1": 80, "symmetry": "Au", "relative_intensity": 2, "raman_active": false, "kinetic_energy": "K 44%, S 34%, Sb 20%"}, {"frequency_cm-1": 85, "symmetry": "Au", "relative_intensity": 2, "raman_active": false, "kinetic_energy": "K 68%, Sb 19%"}, {"frequency_cm-1": 85, "symmetry": "Ag", "relative_intensity": null, "raman_active": true, "kinetic_energy": "K 64%, Sb 18%"}, {"frequency_cm-1": 90, "symmetry": "Au", "relative_intensity": 5, "raman_active": false, "kinetic_energy": "K 44%, S 41%"}, {"frequency_cm-1": 91, "symmetry": "Ag", "relative_intensity": null, "raman_active": true, "kinetic_energy": "K 69%, S 16%"}, {"frequency_cm-1": 93, "symmetry": "Ag", "relative_intensity": null, "raman_active": true, "kinetic_energy": "S 42%, K 41%"}, {"frequency_cm-1": 97, "symmetry": "Au", "relative_intensity": 6, "raman_active": false, "kinetic_energy": "S 39%, K 30%, Zn 21%"}, {"frequency_cm-1": 102, "symmetry": "Ag", "relative_intensity": null, "raman_active": true, "kinetic_energy": "K 60%, S 21%"}, {"frequency_cm-1": 106, "symmetry": "Ag", "relative_intensity": null, "raman_active": true, "kinetic_energy": "Zn 45%, S 28%, K 24%"}, {"frequency_cm-1": 109, "symmetry": "Au", "relative_intensity": 1, "raman_active": false, "kinetic_energy": "S 66%, Zn 19%"}, {"frequency_cm-1": 111, "symmetry": "Au", "relative_intensity": 2, "raman_active": false, "kinetic_energy": "S 40%, Zn 36%"}, {"frequency_cm-1": 114, "symmetry": "Ag", "relative_intensity": null, "raman_active": true, "kinetic_energy": "K 64%, S 19%"}, {"frequency_cm-1": 118, "symmetry": "Au", "relative_intensity": 9, "raman_active": false, "kinetic_energy": "Zn 34%, K 29%, S 27%"}, {"frequency_cm-1": 120, "symmetry": "Ag", "relative_intensity": null, "raman_active": true, "kinetic_energy": "K 47%, Zn 20%, S 19%"}, {"frequency_cm-1": 120, "symmetry": "Ag", "relative_intensity": null, "raman_active": true, "kinetic_energy": "S 67%, K 26%", "motion": "shifts SH groups"}, {"frequency_cm-1": 125, "symmetry": "Au", "relative_intensity": 6, "raman_active": false, "kinetic_energy": "S 65%, Zn 16%"}, {"frequency_cm-1": 130, "symmetry": "Ag", "relative_intensity": null, "raman_active": true, "kinetic_energy": "K 78%"}, {"frequency_cm-1": 131, "symmetry": "Au", "relative_intensity": 8, "raman_active": false, "kinetic_energy": "K 47%, Sb 24%, S 23%"}, {"frequency_cm-1": 139, "symmetry": "Au", "relative_intensity": 18, "raman_active": false, "kinetic_energy": "K 67%, S 19%"}, {"frequency_cm-1": 140, "symmetry": "Ag", "relative_intensity": null, "raman_active": true, "kinetic_energy": "S 74%, Zn 15%"}, {"frequency_cm-1": 143, "symmetry": "Au", "relative_intensity": 32, "raman_active": false, "kinetic_energy": "S 66%"}, {"frequency_cm-1": 151, "symmetry": "Ag", "relative_intensity": null, "raman_active": true, "kinetic_energy": "S 80%"}, {"frequency_cm-1": 154, "symmetry": "Au", "relative_intensity": 30, "raman_active": false, "kinetic_energy": "S 75%"}, {"frequency_cm-1": 156, "symmetry": "Ag", "relative_intensity": null, "raman_active": true, "kinetic_energy": "S 75%"}, {"frequency_cm-1": 237, "symmetry": "Au", "relative_intensity": 27, "raman_active": false, "kinetic_energy": "S 74%, Zn 19%", "motion": "stretches Zn–S"}, {"frequency_cm-1": 238, "symmetry": "Ag", "relative_intensity": null, "raman_active": true, "kinetic_energy": "S 80%, Zn 19%", "motion": "stretches Zn–S"}, {"frequency_cm-1": 251, "symmetry": "Au", "relative_intensity": 73, "raman_active": false, "kinetic_energy": "S 70%, Zn 20%", "motion": "shifts SH groups"}, {"frequency_cm-1": 259, "symmetry": "Ag", "relative_intensity": null, "raman_active": true, "kinetic_energy": "S 74%, Zn 25%", "motion": "shifts SH groups"}, {"frequency_cm-1": 265, "symmetry": "Au", "relative_intensity": 7, "raman_active": false, "kinetic_energy": "S 72%, H 22%"}, {"frequency_cm-1": 271, "symmetry": "Ag", "relative_intensity": null, "raman_active": true, "kinetic_energy": "S 67%, Zn 31%", "motion": "stretches Zn–S"}, {"frequency_cm-1": 278, "symmetry": "Au", "relative_intensity": 17, "raman_active": false, "kinetic_energy": "H 55%, S 37%", "motion": "turns SH groups"}, {"frequency_cm-1": 289, "symmetry": "Ag", "relative_intensity": null, "raman_active": true, "kinetic_energy": "S 89%", "motion": "stretches Zn–S"}, {"frequency_cm-1": 296, "symmetry": "Au", "relative_intensity": 32, "raman_active": false, "kinetic_energy": "S 62%, Zn 26%", "motion": "stretches Zn–S"}, {"frequency_cm-1": 305, "symmetry": "Au", "relative_intensity": 100, "raman_active": false, "kinetic_energy": "S 80%, Sb 17%", "motion": "stretches Sb–S"}, {"frequency_cm-1": 307, "symmetry": "Ag", "relative_intensity": null, "raman_active": true, "kinetic_energy": "S 77%, Sb 18%", "motion": "stretches Sb–S"}, {"frequency_cm-1": 315, "symmetry": "Ag", "relative_intensity": null, "raman_active": true, "kinetic_energy": "S 81%, Sb 16%", "motion": "stretches Sb–S"}, {"frequency_cm-1": 328, "symmetry": "Au", "relative_intensity": 46, "raman_active": false, "kinetic_energy": "S 82%, Sb 16%", "motion": "stretches Sb–S"}, {"frequency_cm-1": 352, "symmetry": "Ag", "relative_intensity": null, "raman_active": true, "kinetic_energy": "H 86%", "motion": "turns SH groups"}, {"frequency_cm-1": 363, "symmetry": "Au", "relative_intensity": 10, "raman_active": false, "kinetic_energy": "S 86%", "motion": "stretches Sb–S"}, {"frequency_cm-1": 364, "symmetry": "Ag", "relative_intensity": null, "raman_active": true, "kinetic_energy": "S 81%", "motion": "stretches Sb–S"}, {"frequency_cm-1": 549, "symmetry": "Au", "relative_intensity": 6, "raman_active": false, "kinetic_energy": "H 95%", "motion": "turns SH groups"}, {"frequency_cm-1": 553, "symmetry": "Ag", "relative_intensity": null, "raman_active": true, "kinetic_energy": "H 96%", "motion": "turns SH groups"}, {"frequency_cm-1": 2651, "symmetry": "Au", "relative_intensity": 5, "raman_active": false, "kinetic_energy": "H 97%", "motion": "stretches S–H"}, {"frequency_cm-1": 2651, "symmetry": "Ag", "relative_intensity": null, "raman_active": true, "kinetic_energy": "H 97%", "motion": "stretches S–H"}]}, "ground_state": {"method": "r²SCAN", "program": "dft", "energy_above_hull_meV_per_atom": 0, "magnetic_order": "none"}, "notes_on_the_results": {"notes": ["The Born charges, as means over directions and each element's atoms, are 1.25 for K, 1.92 for Zn, 2.23 for Sb, 0.10 for H and −1.69 for S. A line's dipole needn't follow from the mean Born charges, since their principal values run from 0.96 to 1.54 for K, from 1.32 to 2.24 for Zn, from 0.92 to 2.95 for Sb and from −2.96 to −0.81 for S."]}, "run_times": {"this_property": ["r²SCAN DFPT Γ-point phonons, permittivity and Born charges with their ground state (18 atoms, 24 k-points, further k-points of its own for the field's response): 75 s on 16 vCPUs (AMD EPYC)."]}}